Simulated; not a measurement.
{"material": "ZrO2 with La on 12.5% of the cation sites and Ta on 12.5% of the cation sites, stress-free", "series": ["Fluorite oxides with 4 La on cation sites and 4 Ta on cation sites, in a cell of 32 formula units, stress-free: the host changes", "ZrO2 with 4 X on cation sites and 4 Ta on cation sites, in a cell of 32 formula units, stress-free: the element X changes", "ZrO2 with n La on cation sites and n Ta on cation sites, in a cell of 32 formula units, stress-free: the number n changes"], "method": "Plane-wave PAW DFT in our DFT code, with static nuclei, in a neutral periodic cell of 32 formula units, Zr24La4Ta4O64. Structures were searched with the learned potential PET-MAD, which also proposed the steps, and relaxed on r²SCAN+rVV10's forces at the k-point (¼, ¼, ¼). Values in r²SCAN, PBEsol and LDA are each relaxed again in that functional, on its own lattice, and HSE06's are single points on the r²SCAN+rVV10 structures. Energies, gaps and charges are taken on four k-points that include Γ, after a search for lower electronic states, which also tries spin in the main method, and in the others if the gap is narrow. A gap is between the last filled and the first empty level there, a defect's included. The smooth cutoff is centred at 570 eV, or 510 eV in HSE06. The cell's edges are free and its angles held. The polar phase's long axis is a, its polar and spacer layers alternate along b, and its polar axis is c. Space groups are those of the pure oxides. The starting state was tested for a plateau by relaxing its atoms further, towards 0.001 eV/Å, and then its cell if they moved, and any fall of over 0.5 meV per formula unit was kept. The reversed states and any minimum on a route weren't tested so. The cations are in one fixed quasi-random arrangement. Coordinations are Hoppe's effective ones, with their weighted bond lengths. The dopants' and vacancies' sites aren't searched again in the reversed state, so it can differ in energy. Uniform reversal is a climbing elastic band on which the rows of anions along c are held in step, as is the ions' net shift along a and b. The atoms are otherwise free. A barrier is its top over the starting state. That top wasn't tested for a second unstable direction, so a lower way may lie beside it. The polarisation is half the charge that a reversal moves along c, by Berry phases. Those phases, and the images' and the reversed state's energies, are at (¼, ¼, ¼). The steepest slope is the field along c at which the band's own path would run downhill throughout. Nothing is relaxed in a field, so it only estimates the intrinsic coercive field. Real films switch by nuclei and moving walls, at lower fields. The free path holds no atoms, and its barrier depends on the cell's size. It was searched with PET-MAD, on which its way between the saddles rests. The other methods have only the saddle that is highest in the main one.", "known_errors": ["The checks against measurements give mean differences, for r²SCAN+rVV10 unless another method is named. Our marks were set beforehand. A value's is in brackets, and changes between compositions or stresses have to be within 50% of their size, with 80% going the right way.", "The polarisation by the tetragonal route, against spontaneous ones inferred from Y-doped HfO2 films: 12% off on 3 values (mark 20%). This met our marks.", "That polarisation, against √3 times the remanent one of (111) HfO2 films with Ce, Y or Zr: 2.1 times as large on 5 values (mark 20%); the changes are 46% off; 2 of 2 go the right way. This missed our marks. A remanent value counts only the part of a film that is polar and switches.", "The steepest slope of a uniform reversal's energy against its polarisation, on the route where it's least, against the coercive fields along c of (111) HfO2 films with Ce, Y or Zr: 7.7 times as large on 5 values (mark 50%). This missed our marks. Films switch by nuclei and moving walls.", "Barriers have no measured values. Other dopants weren't checked, nor the effects of vacancies or strain.", "VASP's r²SCAN+rVV10 differs by 4% on 22 barriers (of 74 meV per formula unit on average).", "In undoped crystals, on 24 barriers (of 106 meV per formula unit on average), the differences from the RPA are 5% for r²SCAN+rVV10, 7% for r²SCAN, 5% for PBEsol, 9% for LDA and 12% for HSE06.", "The free path is searched twice, the second time harder, and the lower sound one is kept. ", "Our DFT code warns that the Berry phases' mesh is coarse, but 2×2×4 k-points changed 15 polarisations by 0.3% at most.", "Another quasi-random arrangement of the dopants changed 48 uniform barriers by 11% on average, and 37 meV per formula unit at most."], "doubts": ["Some of these results are doubtful; see the notes after them."], "starting_state": {"r²SCAN+rVV10": {"a_b_c_A": [5.361, 5.124, 5.175], "volume_per_cation_site_A3": 35.55, "by_element": {"La": {"coordination": 7.2, "bond_A": 2.401, "bader_charge_e": 2.16}, "Zr": {"coordination": 6.3, "bond_A": 2.142, "bader_charge_e": 2.69}, "Ta": {"coordination": 5.5, "bond_A": 1.98, "bader_charge_e": 3.01}, "O": {"coordination": 3.0, "bond_A": 2.125, "bader_charge_e": -1.33}}, "mean_anion_shifts_from_fluorite_A": {"tetragonal_along_a": 0.365, "polar_along_c": 0.169, "antipolar_along_c": 0.199}}, "gap_eV": {"r²SCAN+rVV10": 4.11, "HSE06": 5.23}}, "uniform_reversal": {"by the tetragonal structure": {"motion": "The threefold oxygens go back through their fluorite sites, and the same layers end polar.", "barrier_meV_per_formula_unit": {"r²SCAN+rVV10": 20.1, "r²SCAN": 23.1, "PBEsol": 13.1, "HSE06": 25.9}, "polarisation_uC_per_cm2": {"r²SCAN+rVV10": 38.3, "r²SCAN": 33.4, "PBEsol": 38.3, "LDA": 45.6}, "steepest_slope_as_a_field_there_and_back_MV_per_cm": {"r²SCAN+rVV10": [6.2, 7.3], "r²SCAN": [6.7, 6.6], "PBEsol": [4.4, 6.0], "LDA": [6.0, 5.9]}, "reversed_state's_energy_meV_per_formula_unit": {"r²SCAN+rVV10": -0.9, "r²SCAN": 3.8, "PBEsol": -2.8, "LDA": -4.7}, "r²SCAN+rVV10": {"band": "It began as a straight one by the undistorted tetragonal structure, since a band by way of the relaxed tetragonal minimum was higher.", "anions'_mean_travel_against_the_cations_A": 0.429, "effective_charge_of_an_anion_over_that_travel_e": -1.98, "images": {"charge_switched_uC_per_cm2": [0.0, 4.7, 10.0, 16.8, 32.9, 38.3, 46.1, 55.7, 61.3, 66.2, 71.3, 76.7], "energy_meV_per_formula_unit": [0.0, 2.1, 5.3, 6.2, 2.3, 1.2, 7.7, 15.5, 20.1, 17.6, 11.0, 3.0, -0.9], "largest_force_left_eV_per_A": 0.05}}, "top": {"r²SCAN+rVV10": {"a_b_c_A": [5.324, 5.141, 5.152], "volume_per_cation_site_A3": 35.25, "by_element": {"La": {"coordination": 7.3, "bond_A": 2.401, "bader_charge_e": 2.16}, "Zr": {"coordination": 6.2, "bond_A": 2.141, "bader_charge_e": 2.69}, "Ta": {"coordination": 5.2, "bond_A": 1.981, "bader_charge_e": 3.0}, "O": {"coordination": 2.9, "bond_A": 2.127, "bader_charge_e": -1.33}}, "mean_anion_shifts_from_fluorite_A": {"tetragonal_along_a": 0.316, "polar_along_c": -0.13, "antipolar_along_c": -0.103}}, "gap_eV": {"r²SCAN+rVV10": 4.25, "HSE06": 5.37}}}, "with the layers changing roles": {"motion": "The spacer layers turn polar as the polar ones turn into spacers. Halfway is the Pbcn structure, or the tetragonal one where the antipolar shift vanishes.", "barrier_meV_per_formula_unit": {"r²SCAN+rVV10": 14.2, "r²SCAN": 13.5, "PBEsol": 14.3, "HSE06": 16.0}, "polarisation_uC_per_cm2": {"r²SCAN+rVV10": 38.9, "r²SCAN": 33.4, "PBEsol": 40.2, "LDA": 48.3}, "steepest_slope_as_a_field_there_and_back_MV_per_cm": {"r²SCAN+rVV10": [3.8, 6.0], "r²SCAN": [3.4, 4.1], "PBEsol": [3.7, 6.2]}, "reversed_state's_energy_meV_per_formula_unit": {"r²SCAN+rVV10": -7.7, "r²SCAN": -1.2, "PBEsol": -8.6, "LDA": -8.9}, "no_field": "In LDA the band takes another way, or is too irregular for one.", "antipolar_shift_near_halfway_A": {"r²SCAN+rVV10": 0.08, "r²SCAN": 0.1, "PBEsol": 0.08, "LDA": 0.03}, "r²SCAN+rVV10": {"anions'_mean_travel_against_the_cations_A": 0.438, "effective_charge_of_an_anion_over_that_travel_e": -1.97, "images": {"charge_switched_uC_per_cm2": [0.0, 6.6, 16.6, 19.8, 23.0, 26.4, 27.8, 33.2, 41.6, 51.0, 62.1, 70.8, 77.9], "energy_meV_per_formula_unit": [0.0, 3.2, 6.1, 5.6, 4.3, 3.4, 2.9, 3.3, 9.0, 13.9, 8.5, -2.4, -7.7], "largest_force_left_eV_per_A": 0.06}}, "top": {"r²SCAN+rVV10": {"a_b_c_A": [5.347, 5.145, 5.153], "volume_per_cation_site_A3": 35.43, "by_element": {"La": {"coordination": 7.2, "bond_A": 2.403, "bader_charge_e": 2.16}, "Zr": {"coordination": 6.1, "bond_A": 2.135, "bader_charge_e": 2.69}, "Ta": {"coordination": 5.4, "bond_A": 1.981, "bader_charge_e": 3.0}, "O": {"coordination": 2.9, "bond_A": 2.123, "bader_charge_e": -1.33}}, "mean_anion_shifts_from_fluorite_A": {"tetragonal_along_a": 0.327, "polar_along_c": -0.111, "antipolar_along_c": 0.13}}, "gap_eV": {"r²SCAN+rVV10": 4.12, "HSE06": 5.25}}}, "across the cation planes": {"motion": "The threefold oxygens go on through a plane of cations, by the Pbcm structure. That moves charge the opposite way to the other two routes.", "no_band_to_a_reversed_state": "In r²SCAN+rVV10 the reversed state relaxed to a structure nearer to the tetragonal phase. It ended 0.29 Å rms from the pure tetragonal phase, with 0 atoms over 0.7 Å from its sites, and 13% of the way to the polar phase."}}, "easiest_uniform_route": {"r²SCAN+rVV10": "with the layers changing roles", "r²SCAN": "with the layers changing roles", "PBEsol": "by the tetragonal structure or with the layers changing roles (within 2 meV)", "HSE06": "with the layers changing roles"}, "lowest_free_path_found": {"search": "PET-MAD relaxed 12 paths, towards 2 reversed states. The one that was kept, by its r²SCAN+rVV10 top, began as the route by the tetragonal structure, taken as a moving front. It has 6 high summits in PET-MAD, of which r²SCAN+rVV10 refined 2.", "barrier_meV_per_formula_unit": {"r²SCAN+rVV10": 1.2, "PBEsol": 1.5}, "PET-MAD": {"deepest_well_on_the_way_under_both_polar_states_meV_per_formula_unit": 4}, "r²SCAN+rVV10": {"barrier_eV_per_cell": 0.04, "barrier_over_the_lowest_uniform_one": 0.08, "rows_of_oxygen_at_the_top": {"under a fifth of the way": 7, "on their way": 1, "over four fifths of the way": 0}}, "top": {"r²SCAN+rVV10": {"a_b_c_A": [5.377, 5.125, 5.174], "volume_per_cation_site_A3": 35.65, "by_element": {"La": {"coordination": 7.2, "bond_A": 2.404, "bader_charge_e": 2.16}, "Zr": {"coordination": 6.2, "bond_A": 2.138, "bader_charge_e": 2.69}, "Ta": {"coordination": 5.4, "bond_A": 1.973, "bader_charge_e": 3.01}, "O": {"coordination": 2.9, "bond_A": 2.121, "bader_charge_e": -1.33}}, "mean_anion_shifts_from_fluorite_A": {"tetragonal_along_a": 0.357, "polar_along_c": 0.133, "antipolar_along_c": 0.168}}, "gap_eV": {"r²SCAN+rVV10": 4.19, "HSE06": 5.31}}}, "changes": {"from": "ZrO2, stress-free", "the barrier to uniform reversal by the tetragonal structure, in meV per formula unit": {"r²SCAN+rVV10": -22.1, "r²SCAN": -17.7, "PBEsol": -28.4, "HSE06": -15.2, "methods_agree_on_the_sign": "yes"}, "the barrier to uniform reversal with the layers changing roles, in meV per formula unit": "Not compared, as the two cases' bands pass by different structures halfway.", "the barrier on the lowest free path found, in meV per formula unit": {"r²SCAN+rVV10": -41.0, "PBEsol": -40.1, "methods_agree_on_the_sign": "yes among these, but there is no value in r²SCAN and LDA"}, "the polarisation that reverses by the tetragonal structure, in μC/cm²": {"r²SCAN+rVV10": -15.4, "r²SCAN": -18.3, "PBEsol": -16.2, "LDA": -10.8, "methods_agree_on_the_sign": "yes"}}, "r²SCAN+rVV10_structure_at_the_top_with_the_layers_changing_roles": {"cell_A": [[10.694, 0.0, 0.0], [0.0, 10.29, 0.0], [0.0, 0.0, 10.305]], "fractional_positions": {"La": "0.0005 0.0036 0.0154; 0.4900 0.2472 0.2693; 0.4995 0.5001 0.5225; 0.7532 0.7548 0.0037", "Zr": "0.0022 0.9923 0.5137; 0.9897 0.2507 0.2749; 0.9961 0.2567 0.7728; 0.0141 0.4949 0.0236; 0.0127 0.4899 0.5170; 0.9996 0.7491 0.2611; 0.0020 0.7439 0.7593; 0.2356 0.9959 0.2689; 0.2368 0.9980 0.7681; 0.2602 0.2449 0.0087; 0.2579 0.2510 0.5277; 0.2440 0.5043 0.7764; 0.2614 0.7545 0.0307; 0.2588 0.7606 0.5235; 0.5142 0.0117 0.0128; 0.5067 0.9936 0.5218; 0.4925 0.2529 0.7682; 0.5037 0.5069 0.0150; 0.4943 0.7609 0.2655; 0.7385 0.9913 0.2707; 0.7555 0.0034 0.7610; 0.7513 0.2609 0.0197; 0.7637 0.2477 0.5211; 0.7666 0.7497 0.5099", "Ta": "0.2345 0.4840 0.2787; 0.4879 0.7691 0.7744; 0.7272 0.4986 0.2638; 0.7496 0.4908 0.7584", "O": "0.1636 0.1267 0.1332; 0.0763 0.0991 0.3635; 0.1620 0.1021 0.6140; 0.1158 0.1364 0.8678; 0.0963 0.3781 0.1595; 0.1411 0.3593 0.3952; 0.1062 0.3631 0.6439; 0.1543 0.3797 0.9022; 0.1810 0.6030 0.1289; 0.0819 0.5921 0.3590; 0.1706 0.6070 0.6192; 0.0916 0.6127 0.8720; 0.1179 0.8569 0.1489; 0.1492 0.8630 0.3961; 0.1056 0.8646 0.6386; 0.1554 0.8642 0.8868; 0.4011 0.1359 0.1044; 0.3291 0.1164 0.3895; 0.4213 0.1475 0.6158; 0.3545 0.1262 0.8655; 0.3383 0.3975 0.1445; 0.3619 0.3814 0.3965; 0.3497 0.3754 0.6618; 0.4072 0.3723 0.9039; 0.4244 0.6542 0.1152; 0.3226 0.6282 0.3687; 0.4074 0.6593 0.6475; 0.3431 0.6305 0.8854; 0.3543 0.8859 0.1518; 0.4025 0.8634 0.4072; 0.3557 0.8935 0.6496; 0.4003 0.8739 0.9000; 0.6619 0.1135 0.1255; 0.5940 0.0908 0.3812; 0.6644 0.1008 0.6203; 0.6054 0.1523 0.8904; 0.6061 0.3734 0.1294; 0.6628 0.3694 0.3894; 0.6246 0.3527 0.6559; 0.6609 0.4094 0.8972; 0.6595 0.6012 0.1256; 0.5868 0.6088 0.3528; 0.6874 0.6013 0.6240; 0.5832 0.6407 0.8644; 0.5977 0.8802 0.1451; 0.6521 0.8536 0.3898; 0.5961 0.8474 0.6420; 0.6328 0.9027 0.8765; 0.8983 0.1742 0.1234; 0.8377 0.1244 0.3806; 0.9152 0.1436 0.6242; 0.8474 0.1379 0.8706; 0.8450 0.4115 0.1500; 0.9021 0.3647 0.4095; 0.8618 0.3905 0.6507; 0.9041 0.3752 0.9012; 0.9353 0.6503 0.1057; 0.8306 0.6202 0.3557; 0.9309 0.6511 0.5961; 0.8482 0.6174 0.8397; 0.8583 0.8909 0.1518; 0.9031 0.8633 0.3897; 0.8465 0.8947 0.6171; 0.8943 0.8746 0.8553"}}, "notes_on_the_results": {"doubts": ["The cell that is listed as the polar phase is strongly distorted, and lies 39% of the way to the tetragonal phase. The other energies count from it.", "In LDA the band with the layers changing roles settled on another way than in r²SCAN+rVV10, so its top (16.5 meV per formula unit) isn't counted as this route's barrier.", "In LDA no saddle was found near the free path's top, so it has no value there.", "The structure found as the free path's top lies no higher than an end of its path in r²SCAN (1.3 meV per formula unit) and HSE06 (-0.9 meV per formula unit), so it's no top there, and isn't given as a barrier."]}, "run_times": ["tighter r²SCAN+rVV10 relaxations of the phases in our DFT code, 12 runs (96 atoms): 51 to 165 s each on 8 vCPUs (AMD EPYC, Intel Xeon).", "one route's r²SCAN+rVV10 relaxations and elastic bands in our DFT code, with starts and steps from PET-MAD, 4 runs (96 atoms): 450 to 992 s each on 8 vCPUs (AMD EPYC).", "a search for paths with PET-MAD, and its r²SCAN+rVV10 saddles in our DFT code, 2 runs (96 atoms): 562 to 666 s each on 16 vCPUs (AMD EPYC).", "r²SCAN+rVV10 single points in our DFT code, with a search for lower electronic states and Bader charges (96 atoms): 513 s on 16 vCPUs (AMD EPYC).", "the phases, bands and saddle relaxed again in r²SCAN, in our DFT code, with steps from PET-MAD (96 atoms): 1,414 s on 8 vCPUs (AMD EPYC).", "tighter r²SCAN relaxations of the phases in our DFT code (96 atoms): 200 s on 8 vCPUs (AMD EPYC).", "r²SCAN single points in our DFT code, with a search for lower electronic states (96 atoms): 302 s on 16 vCPUs (AMD EPYC).", "the phases, bands and saddle relaxed again in PBEsol, in our DFT code, with steps from PET-MAD (96 atoms): 1,160 s on 8 vCPUs (AMD EPYC).", "tighter PBEsol relaxations of the phases in our DFT code (96 atoms): 171 s on 8 vCPUs (AMD EPYC).", "PBEsol single points in our DFT code, with a search for lower electronic states (96 atoms): 57 s on 16 vCPUs (AMD EPYC).", "the phases, bands and saddle relaxed again in LDA, in our DFT code, with steps from PET-MAD (96 atoms): 1,553 s on 8 vCPUs (AMD EPYC).", "tighter LDA relaxations of the phases in our DFT code (96 atoms): 141 s on 8 vCPUs (Intel Xeon).", "LDA single points in our DFT code, with a search for lower electronic states (96 atoms): 147 s on 16 vCPUs (AMD EPYC).", "HSE06 single points in our DFT code, with a search for lower electronic states (96 atoms): 54 s on one H200.", "r²SCAN+rVV10 single points in our DFT code, with a search for lower electronic states and Berry phases (96 atoms): 536 s on 16 vCPUs (AMD EPYC).", "r²SCAN single points in our DFT code, with a search for lower electronic states and Berry phases (96 atoms): 1,409 s on 16 vCPUs (Intel Xeon Platinum 8488C).", "PBEsol single points in our DFT code, with a search for lower electronic states and Berry phases (96 atoms): 194 s on 16 vCPUs (AMD EPYC).", "LDA single points in our DFT code, with a search for lower electronic states and Berry phases (96 atoms): 289 s on 16 vCPUs (Intel Xeon).", "r²SCAN+rVV10 single points in our DFT code, with a search for lower electronic states (96 atoms): 86 s on 16 vCPUs (AMD EPYC)."]}